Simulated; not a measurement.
{"formula": "K8BaTe6", "space_group": "I-42m", "property": "orbital make-up of the electronic states", "method": {"name": "r²SCAN+rVV10, with Löwdin's projections of the states", "program": "our DFT code", "known_error": "In our tests on 61 crystals, our DFT code and VASP agreed within 0.05 eV on a centre and 1 point on a share nine times in ten, but another choice of orbitals often changes a share by 10 to 60% of itself, and typically moves a centre by 0.1 eV, or by 0.3 for an early metal's d and 0.7 for a metal's p."}, "notes": ["Our DFT code projects the states on free atoms' orbitals, made orthogonal by Löwdin's method, and our own script averages over energy, so counts and shares are approximate.", "A shell's centre is the mean energy of the middle 80% of its filled states, over all its element's atoms, and its marks are the means around their 10% and 90% points. Its count includes its share of the bonds, so a formally empty shell has one too.", "Energies are from the Fermi level, and states are counted down to −17 eV. A shell may have gaps between its marks, so its centre is a mean and needn't be a level. Weight in a distant band can pull a mark far out, and the centre too.", "Densities of states are of both spins, and are converged to about 5%, except beside narrow peaks and in dips. Those at the Fermi level are averaged over about 0.1 eV, so beside a steep edge they take in its tail.", "The empty d shell of K isn't projected on, though those of Ca, Sr and Ba are. So the other atoms' figures take in part of that weight, and can read up to about a fifth higher than they would beside one of those three.", "The rest of the states lies in shells that aren't named, such as most elements' outer s, or in no orbital, as between the atoms. Most metals' empty p shells aren't projected on, so their neighbours' counts and shares take in part of that weight.", "The empty d shell of Ba is projected on for the shares, and not for the counts.", "The d shell of Ba is wide enough to take in part of the neighbours' states, so its weight at the Fermi level can be too high.", "These states are calculated without spin–orbit coupling, which would split Ba 5p and Te 5p."], "structure": {"cell": {"a": 13.667, "c": 6.146}, "sites": [["K", "16j", 0.0882, 0.2793, 0.2592], ["Ba", "2a", 0, 0, 0], ["Te", "4c", 0, 0.5, 0], ["Te", "8i", 0.1557, 0.1557, 0.7566]], "relaxed_in": "r²SCAN+rVV10", "starting_structure": "a calculated one, made by putting other elements into a structure from the Materials Project or the Crystallography Open Database and relaxing it with the learned potential PET-OMat"}, "values": {"filled_shells": {"K 3p": {"electrons_per_atom": 6.0, "centre_eV": -13.86, "lower_mark_eV": -14.0, "upper_mark_eV": -13.7}, "Ba 5p": {"electrons_per_atom": 6.0, "centre_eV": -12.74, "lower_mark_eV": -12.8, "upper_mark_eV": -12.4}, "Te 5s": {"electrons_per_atom": 1.8, "centre_eV": -9.37, "lower_mark_eV": -11.2, "upper_mark_eV": -9.0}, "Te 5p": {"electrons_per_atom": 5.2, "centre_eV": -0.91, "lower_mark_eV": -2.6, "upper_mark_eV": -0.2}}, "states_at_the_fermi_level_per_eV_per_atom": null, "mean_states_per_eV_per_atom_in_ranges_from_the_fermi_level": {"−1.5 to 0 eV": 1.22, "−0.3 to 0 eV": 1.05, "0 to 0.3 eV": null, "0 to 1.5 eV": 0.033}, "shares_at_the_fermi_level_percent": {"Te 5p": 93, "Ba 5d": 3, "Te 5s": 1, "the rest": 4}, "states_at_the_fermi_level_per_eV_per_atom_of_its_element": null}, "ground_state": {"method": "r²SCAN+rVV10", "program": "our DFT code", "energy_above_hull_meV_per_atom": 21, "magnetic_order": "none"}, "notes_on_the_results": {"notes": ["No value is given for the states at the Fermi level, since the states vary too steeply with energy there for an average to describe them.", "No value is given for the mean density of states from 0 to 0.3 eV, since the k-mesh may be too coarse for it.", "Within 1.5 eV of the Fermi level the density of states, per eV and atom and averaged over about 0.1 eV, is highest (1.93) at −0.50 eV. It stays above half of that from −1.18 to −0.18 eV. Within 1.5 eV of the Fermi level it is lowest (0.021) at +0.75 eV."]}, "run_times": {"this_property": ["Our DFT code, r²SCAN+rVV10 single point with density of states, 2 runs (15 atoms, 7×7×7 k-mesh, 12×12×12 k-mesh for the density of states): 5.5 to 10 min each on 16 vCPUs (Intel Xeon).", "Of these, the runs added for the analysis of the shells (methods run: r²SCAN+rVV10) used 87 vCPU-minutes.", "Of these, the runs added for the analysis of the Fermi level (methods run: r²SCAN+rVV10) used 2.7 vCPU-hours.", "A calculation may also rest on runs that weren't added for it."]}}